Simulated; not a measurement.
{"formula": "Ta3Sb", "space_group": "Pm-3n", "property": "Seebeck coefficient against doping and temperature", "of": {"carriers": "electrons"}, "method": {"name": "Boltzmann equation at a constant relaxation time, on HSE06's bands with spin–orbit coupling, as our own script fitted them to its levels and r²SCAN's", "program": "The DFT code and BoltzTraP2 26.3.1", "known_error": "In our tests on five undoped semimetals at 300 K, it had the wrong sign in two, and missed the measured coefficients by 8 to 79 μV/K, while it gave another, Fe₂VAl, a false gap of about 1 eV. In later tests with the DFT code on ScAs and WSi₂, whose bands overlap by over 1 eV, it had the right signs, and missed their small coefficients by up to 7 μV/K. Our only test on a doped crystal whose bands overlap by over 0.1 eV in r²SCAN was Cu₃SbSe₄, which is really a semiconductor, and there it missed measured coefficients by up to 370 μV/K."}, "notes": ["BoltzTraP2 interpolated the bands from 463 k-points that symmetry leaves distinct, and misses further points near the edges by about 2 meV.", "Each mass is that of one parabolic band with as many electrons and the same conductivity or Seebeck coefficient. Those are of the electrons alone, and count the undoped crystal's own among them.", "While one sign of carrier conducts, the coefficient depends on how the relaxation time changes with energy, and not on its length. The second set of values has scattering in proportion to the density of states, which in doped crystals missed measurements by more, nearly always falling short, and sometimes had the wrong sign. Among undoped semimetals it had the measured sign in CoSi, NbP, NbAs, TaAs and ScAs, but on r²SCAN's bands not in Fe₂VAl.", "Doping only moves the Fermi level in the static crystal's bands, which is crude at 10²¹ per cm³. Phonon drag and polarons are left out, and whether the crystal can be so doped or so heated isn't calculated."], "caution": "Some of these results are doubtful; see the notes after them.", "values": {"net_doping_per_cm3": [1e+18, 1e+19, 1e+20, 1e+21], "seebeck_coefficient_microvolt_per_K": {"300 K": [-1, -2, -5, -22], "600 K": [5, 5, 0, -34], "900 K": [10, 10, 5, -36]}, "seebeck_coefficient_with_scattering_by_density_of_states_microvolt_per_K": {"300 K": [-21, -21, -24, -30], "600 K": [-35, -35, -38, -42], "900 K": [-42, -42, -43, -47]}, "conductivity_over_relaxation_time_1e18_per_ohm_m_s": {"300 K": [51, 51, 51, 66], "600 K": [59, 59, 59, 70], "900 K": [70, 70, 70, 77]}, "undoped_seebeck_coefficient_microvolt_per_K": {"300 K": -1, "600 K": 5, "900 K": 10}, "undoped_seebeck_coefficient_with_scattering_by_density_of_states_microvolt_per_K": {"300 K": -21, "600 K": -35, "900 K": -42}, "undoped_conductivity_over_relaxation_time_1e18_per_ohm_m_s": {"300 K": 51, "600 K": 59, "900 K": 70}, "undoped_carriers_of_each_sign_per_cm3": {"300 K": 4.8e+20, "600 K": 5.7e+20, "900 K": 7.3e+20}, "fermi_level_above_the_conduction_band_bottom_eV": {"300 K": [0.12, 0.12, 0.13, 0.23], "600 K": [0.12, 0.12, 0.13, 0.23], "900 K": [0.14, 0.14, 0.15, 0.24]}, "conductivity_mass_in_electron_masses": {"300 K": [0.69, 0.68, 0.68, 0.57], "600 K": [0.63, 0.63, 0.62, 0.59], "900 K": [0.61, 0.61, 0.61, 0.6]}, "seebeck_mass_in_electron_masses": {"300 K": [1.9, 1.9, 1.9, 1.7], "600 K": [1.8, 1.7, 1.7, 1.5], "900 K": [1.6, 1.6, 1.6, 1.5]}, "highest_power_factor_over_relaxation_time_1e10_W_per_m_K2_s": {"300 K": 3.2, "600 K": 7.8, "900 K": 10}, "doping_at_that_power_factor_per_cm3": {"300 K": 1e+21, "600 K": 1e+21, "900 K": 1e+21}, "seebeck_coefficient_at_that_power_factor_microvolt_per_K": {"300 K": -22, "600 K": -34, "900 K": -36}, "overlap_of_these_bands_eV": 0.32}, "structure": {"cell": {"a": 5.27}, "sites": [["Ta", "6c", 0.25, 0, 0.5], ["Sb", "2a", 0, 0, 0]], "relaxed_in": "r²SCAN", "starting_structure": "a measured one from the Crystallography Open Database"}, "ground_state": {"method": "r²SCAN", "program": "dft", "energy_above_hull_meV_per_atom": 0, "magnetic_order": "none"}, "notes_on_the_results": {"notes": ["The bands are r²SCAN's, corrected by a fit to HSE06's own levels at 48 k-points. Near the edges the fit misses a point that is left out of it by about 18 meV, on average.", "The bands have an overlap of 0.32 eV, against an overlap of 0.34 eV in r²SCAN with spin–orbit coupling. A narrow gap or an overlap can change much with the method, and these results with it.", "Within 0.3 eV of their bottom, the conduction bands have minima at a point near k = (0.5, 0.5, 0.35) (6 valleys) and at a point near k = (0.47, 0.47, 0.47) (one valley, 0.07 eV higher). Here k is in the reciprocal axes of the conventional cell. Near the valence band's top the fit misses one of HSE06's own levels by 40 meV. Valleys with a barrier of under 15 meV between them count as one.", "If the real crystal has a gap, even HSE06 may leave it too narrow or closed, since the structure was relaxed without one, which can move the bonds that set it.", "The undoped crystal's own electrons and holes change the coefficient by 10 μV/K or more up to 10²¹ per cm³ at 300 K, up to 10²¹ at 600 K and up to 10²¹ at 900 K, and the second set's often at heavier doping and lower temperature too. Those values, of which some even have their sign reversed, hang on the overlap, and on giving electrons and holes the same relaxation time.", "The undoped values hang on the overlap, and the coefficient above all on the assumption that electrons and holes have the same relaxation time. At 600 and 900 K the two sets disagree even in its sign, so the bands alone don't settle it.", "The highest power factor is sought among the dopings of 10¹⁷ to 10²¹ per cm³ that give the coefficient the carriers' own sign, and leave the Fermi level within 0.5 eV of the overlap. At 300, 600 and 900 K it is still rising at one of those limits. At 300, 600 and 900 K its coefficient is under 100 μV/K in size, so the carriers' own conduction of heat would leave a poor thermoelectric."]}, "run_times": {"this_property": ["r²SCAN+SOC single point with band energies, 8 runs (8 atoms, 500 k-points): from 10 s (bands at 6 k-points) to 24 s (bands at 110 k-points) on 16 vCPUs (AMD EPYC), summing to 2.2 min.", "Gaussian-process model of a hybrid's correction to the bands, 4 runs: 2 to 4 s each on 4 vCPUs (AMD EPYC), summing to 12 s.", "HSE06+SOC single point with band energies, 3 runs (8 atoms, 32 k-points, light settings): from 4.3 min (bands at 12 k-points) to 6.1 min (bands at 18 k-points) on 16 vCPUs (AMD EPYC), summing to 15 min.", "BoltzTraP2, band interpolation and Boltzmann transport (8 atoms, 10 bands, 463 irreducible k-points): 10 s on 4 vCPUs (AMD EPYC).", "BoltzTraP2, band interpolation and search for valleys (8 atoms, 10 bands, 463 irreducible k-points): 14 s on 4 vCPUs (AMD EPYC).", "Together these used 4.7 vCPU-hours."]}}